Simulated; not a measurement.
{"formula": "HgCd4Se5", "space_group": "R3m", "property": "Bader charges", "method": {"name": "r²SCAN+rVV10, with Bader's analysis of the density", "program": "our DFT code", "known_error": "In our tests on over 100 crystals, our DFT code's and VASP's mean charges of an element differed by 0.01 e in the median, and by about 0.3 e at most, in perchlorates, where our DFT code's match a calculation with all the electrons."}, "notes": ["Sites are numbered by element in the order of the structure's list, and are given only where an element's atoms differ by 0.05 e or more.", "A Bader charge is not an oxidation state: in a salt it's usually smaller, and in an alloy it also counts how the atoms share the space.", "Our own script averages the atoms' charges, and gives any maximum of the density on a bond between two like atoms of a non-metal or metalloid to those atoms.", "The values leave out spin–orbit coupling.", "The remaining notes are on the crystal's structure and ground state.", "The ground state's two gaps alone don't show whether spin–orbit coupling has inverted the bands.", "With spin–orbit coupling a gap in r²SCAN+rVV10 is usually too narrow, unless the bands are inverted, so it needn't be nearer the real one than the gap without."], "caution": "The crystal's structure or ground state is in some doubt; see the notes after the results.", "values": {"mean_charges_e": {"Hg": 0.43, "Cd": 0.81, "Se": -0.74}, "charges_of_unlike_sites_e": {"Se1": -0.72, "Se2": -0.81, "Se3": -0.81, "Se4": -0.53, "Se5": -0.81}, "mean_basin_volumes_Å3": {"Hg": 27.1, "Cd": 22.2, "Se": 33.8}}, "structure": {"cell": {"a": 4.323, "c": 52.878}, "sites": [["Hg", "3a", 0, 0, 0], ["Cd", "3a", 0, 0, 0.1997], ["Cd", "3a", 0, 0, 0.4], ["Cd", "3a", 0, 0, 0.5995], ["Cd", "3a", 0, 0, 0.7999], ["Se", "3a", 0, 0, 0.0503], ["Se", "3a", 0, 0, 0.2497], ["Se", "3a", 0, 0, 0.45], ["Se", "3a", 0, 0, 0.6494], ["Se", "3a", 0, 0, 0.8499]], "relaxed_in": "r²SCAN+rVV10", "starting_structure": "a calculated one from the Alexandria database"}, "ground_state": {"method": "r²SCAN+rVV10", "program": "our DFT code", "energy_above_hull_meV_per_atom": 7, "magnetic_order": "none"}, "notes_on_the_results": {"notes": ["The remaining notes are on the crystal's structure and ground state.", "In r²SCAN+rVV10, a gap as narrow as this crystal's is often half the real one, or less."]}, "run_times": {"this_property": ["Our DFT code, r²SCAN+rVV10 single point with Bader charges (10 atoms, 169 k-points): 23 s on 4 vCPUs (AMD EPYC)."]}}